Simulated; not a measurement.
{"formula": "Bi2Te2Se0.133S0.867", "space_group": "R-3m", "property": "random alloy", "of": {"alloy": "Bi2Te2Se1-xSx", "x": 0.867}, "method": {"name": "r²SCAN+rVV10 on a special quasirandom cell of 75 atoms, at 0 K and without the entropy of mixing; the gap is HSE06's without spin–orbit coupling, self-consistent on one k-point, plus what a dense mesh adds in the end members, and with degenerate band edges averaged", "program": "The DFT code, and icet 4.0 for the arrangement", "known_error": "In our tests on 56 compounds of Tl, Pb or Bi, HSE06 without spin–orbit coupling missed the measured gap by 0.5 eV on average, and was usually too wide."}, "notes": ["In our tests two codes' mixing energies differed by up to 1.3 meV per atom, which here would be 0.06 eV in the interaction parameter.", "The cell holds only 2 Se atoms, so it is a rough stand-in for a random alloy, above all for the bowing.", "The distances are means over each shared site's 6 nearest atoms.", "Our list of phases has no other structure of this formula, so none was compared."], "values": {"band_gap_eV": 0.75, "band_gap_with_spin_orbit_eV": null, "gap_type": "direct", "valence_top_at": "Γ", "conduction_bottom_at": "Γ", "bowing_at_this_x_eV": 0.16, "end_members_gaps_in_this_structure_eV": {"Bi2Te2Se": 0.71, "Bi2Te2S": 0.78}, "mixing_energy_meV_per_atom": 0.9, "interaction_parameter_eV_per_shared_site": 0.038, "formation_energy_eV_per_atom": -0.34, "density_g_per_cm3": 7.38, "volume_Å3_per_atom": 32.03, "volume_above_vegards_law_percent": -0.1, "mean_nearest_neighbour_distances_Å": {"Bi–Se": 3.07, "Bi–S": 3.01}}, "structure": {"cell": {"a": 4.264, "c": 30.523}, "sites": [["Bi", "6c", 0, 0, 0.3906], ["Te", "6c", 0, 0, 0.218], [{"Se": 0.133, "S": 0.867}, "3a", 0, 0, 0]], "relaxed_in": "r²SCAN+rVV10", "starting_structure": "one between the relaxed Bi2Te2Se and Bi2Te2S, both begun in the structure of Bi2Te2Se, which is a calculated one from the Materials Project"}, "ground_state": {"method": "r²SCAN+rVV10", "program": "dft", "energy_above_hull_meV_per_atom": 1}, "notes_on_the_results": {"notes": ["The gap with spin–orbit coupling has no value, since the coupling may have inverted r²SCAN+rVV10's bands, whose gap is 0.57 eV without it. Taken as it stands, the coupling's change of −0.35 eV would give 0.40 eV.", "The structure is the supercell's average, in Bi2Te2Se's symmetry, and the atoms lie up to 0.07 Å from its sites. A learned potential took the relaxation's first steps, and DFT finished it.", "The formation energy is relative to rhombohedral Bi, trigonal Te, orthorhombic S₈ and trigonal Se."]}, "run_times": {"this_property": ["r²SCAN+rVV10 single point, 5 runs (5 atoms): from 4 s (64 k-points, spin-polarised) to 9 s (120 k-points) on 4 vCPUs (AMD EPYC), summing to 32 s.", "r²SCAN+rVV10 relaxation, 2 runs (5 atoms, 121 k-points, 7 steps): 9 to 13 s each on 4 vCPUs (AMD EPYC).", "r²SCAN+rVV10 relaxation, 3 runs: from 5 s (5 atoms, 338 k-points, 5 steps) to 2.6 min (75 atoms, 2×2×2 k-mesh, 7 steps) on 16 vCPUs (AMD EPYC), summing to 2.9 min.", "r²SCAN+rVV10 single point with band energies, 6 runs (5 atoms): from 6 s (169 k-points, bands at 3 k-points) to 12 s (147 k-points, bands at 88 k-points) on 4 vCPUs (AMD EPYC), summing to 50 s.", "r²SCAN+rVV10 single point with band energies (75 atoms, 1 k-point, bands at 1 k-point): 22 s on 16 vCPUs (AMD EPYC).", "r²SCAN+rVV10+SOC single point with band energies, 3 runs (5 atoms): from 7 s (100 k-points, bands at 9 k-points) to 13 s (15 k-points, bands at 4 k-points) on 4 vCPUs (AMD EPYC), summing to 32 s.", "r²SCAN+rVV10+SOC single point with band energies, 2 runs: 6 s (5 atoms, 100 k-points, with a search for the band edges over many further k-points) and 92 s (75 atoms, 1 k-point, bands at 1 k-point) on 16 vCPUs (AMD EPYC).", "The learned potential PET-MAD, first guess at the structure, which DFT may not use (5 atoms): 16 s on 4 vCPUs (AMD EPYC).", "The learned potential PET-MAD, relaxations of the shaken end members, with the choice of their supercell (75 atoms): 84 s on 4 vCPUs (AMD EPYC).", "HSE06 single point with band energies, 4 runs (5 atoms, bands at 4 k-points): from 17 s (15 k-points) to 26 s (100 k-points) on 16 vCPUs (AMD EPYC), summing to 86 s.", "icet and the learned potential PET-MAD, search for a special quasirandom structure, and its relaxation to start DFT from (75 atoms): 68 s on 4 vCPUs (AMD EPYC).", "HSE06 single point with unfolded bands (75 atoms, 1 k-point, bands at 1 k-point): 12 min on 32 vCPUs (AMD EPYC).", "Together these used 8.5 vCPU-hours.", "Of these, the runs added for a random alloy's supercell (methods run: r²SCAN+rVV10, a learned potential, HSE06, r²SCAN+rVV10+SOC) used 8.5 vCPU-hours.", "A calculation may also rest on runs that weren't added for it.", "Its runs, timed or not, include those on its pure end members."]}}